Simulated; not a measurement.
{"formula": "FrSr2IO6", "space_group": "R3", "property": "spin–orbit splittings at the band edges", "method": {"name": "r²SCAN with spin–orbit coupling", "program": "dft", "known_error": "In our tests on 11 semiconductors with no atom heavier than tellurium, r²SCAN's split-off energies were typically 5% under the measured ones (in Carrier and Wei, arXiv:cond-mat/0403409), while its gaps are usually too narrow, and its spin splittings have had only one test against measurement (Sakano et al., arXiv:1205.3005)."}, "notes": ["The bands, and so the gap, were made self-consistent with spin–orbit coupling, with no atom moved.", "Coordinates of k are in the reciprocal axes of the conventional cell.", "The remaining notes are on the crystal's structure and ground state.", "Nearly all the compounds of Fr from which the hull is built are copies of like elements' compounds, so a missing competing phase is likelier than usual.", "The gap in r²SCAN is typically 20 to 30% too narrow, by our tests."], "values": {"r²SCAN_gap_without_the_coupling_eV": 3.12, "r²SCAN_gap_with_the_coupling_eV": 3.1, "valence_top_at": "near k = (0.2, −0.07, 1.02)", "conduction_bottom_at": "near k = (0.01, 0.01, 0)", "valence_spin_splitting_meV": 31, "conduction_spin_splitting_meV": 3, "conduction_spin_splitting_coefficient_α_eV_Å": 0.16}, "structure": {"cell": {"a": 6.122, "c": 16.864}, "sites": [["Fr", "3a", 0, 0, 0], ["Sr", "3a", 0, 0, 0.2154], ["Sr", "3a", 0, 0, 0.7463], ["I", "3a", 0, 0, 0.5497], ["O", "9b", 0.0533, 0.2819, 0.4886], ["O", "9b", 0.1423, 0.7511, 0.2858]], "relaxed_in": "r²SCAN", "starting_structure": "a guess, made by putting other elements into another crystal's structure, with its cell estimated from like compounds, by learned potentials and a fit to DFT's volumes"}, "ground_state": {"method": "r²SCAN", "program": "dft", "energy_above_hull_meV_per_atom": 76, "magnetic_order": "none"}, "notes_on_the_results": {"notes": ["Without the coupling, the valence edge at the zone-boundary point k = (0, 0, 1.5) has three levels within 60 meV. With it, the second pair of levels there lies 17 meV lower than the first, and the third 96 meV lower. The closest fit to one threefold level has a split-off energy of 78 meV. That doesn't count as a value, since the fit misses one of the levels by 16 meV.", "Without the coupling, the conduction edge isn't a threefold level that lies clear of the other bands, so it gets no split-off energy.", "Spins at the valence edge: the band's two branches lie 31 meV apart. The edge is a valley away from the k-points at which time reversal makes them meet, so it has no linear coefficient. Of such points the band comes nearest to the edge at the zone-boundary point k = (0, 0, 1.5), 18 meV lower, near which its branches part by 2αk, with α of 0.10 eV Å across [0 0 1] and next to nothing along it.", "Spins at the conduction edge: the band's two branches lie 3.5 meV apart. The edge lies 0.011 Å⁻¹ from Γ, where time reversal makes them meet, and under 1 meV lower than the band there. Near Γ they part by 2αk, with a linear coefficient α of 0.16 eV Å across [0 0 1] and next to nothing along it. The spins circle round the point at right angles to k, in Rashba's pattern. Their component along any one axis makes up at most 50% of their squared length, with each direction of k weighted by its splitting squared. Rashba's pattern makes up 96% of the spins' squared length, with the same weights."]}, "run_times": {"this_property": ["r²SCAN+SOC single point with band energies (10 atoms, 4×4×4 k-mesh, with a search for the band edges over many further k-points): 1.8 min on 16 vCPUs (Intel Xeon)."]}}